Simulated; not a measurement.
{"formula": "Sr2CaLaPt", "space_group": "P4/mmm", "property": "relaxed structure and formation energy", "method": {"name": "r²SCAN", "program": "our DFT code", "known_error": "On alloys and other crystals with few anions or none in our tests, it missed measured formation enthalpies by 0.05 eV per atom and volumes by 1.5% on average. Its competing phases and elements may have used any of our builds. Put on one zero, their energies agreed within 0.13 meV per atom in nine of ten, but about one magnetic run in fifty ended in another state."}, "notes": ["A learned potential took the relaxation's first steps, and DFT finished it. No distortion of lower symmetry was looked for, except any that an order of spins or orbitals brings, so the crystal may be unstable against one.", "The values with spin–orbit coupling rest on a further run, with no atom moved. All the others leave it out. In our tests on six compounds, our DFT code and VASP differed by 0.01 eV per atom on average in the coupling's effect on the formation energy.", "The hull is built from a list of measured and predicted phases of these elements, in the same method. Most of those were relaxed by a learned potential and then loosely by DFT, which in a few left the potential's cell as it was.", "In our tests the cohesive energies of 22 transition metals missed by 0.4 eV per atom on average, and a compound carries its elements' errors in proportion.", "The states at the Fermi level are averaged over about 0.1 eV.", "Our list of phases has no other structure of this formula, so none was compared."], "structure": {"cell": {"a": 6.108, "c": 5.612}, "sites": [["Sr", "2e", 0, 0.5, 0.5], ["Ca", "1a", 0, 0, 0], ["La", "1c", 0.5, 0.5, 0], ["Pt", "1d", 0.5, 0.5, 0.5]], "relaxed_in": "r²SCAN", "before_relaxation": {"source": "a calculated one from the Alexandria database", "space_group": "P4/mmm", "cell": {"a": 6.088, "c": 5.638}, "sites": [["Sr", "2e", 0, 0.5, 0.5], ["Ca", "1a", 0, 0, 0], ["La", "1c", 0.5, 0.5, 0], ["Pt", "1d", 0.5, 0.5, 0.5]]}}, "values": {"formation_energy_eV_per_atom": -0.442, "energy_above_hull_meV_per_atom": 92, "cohesive_energy_eV_per_atom": 3.5, "band_gap_eV": 0.0, "states_at_fermi_level_per_eV_per_atom": 0.7, "unenhanced_sommerfeld_coefficient_mJ_per_K2_per_mol_of_atoms": 1.65, "density_g_per_cm3": 4.36, "volume_Å3_per_atom": 41.87, "magnetic_order": "none", "formation_energy_with_spin_orbit_eV_per_atom": -0.423, "band_gap_with_spin_orbit_eV": 0.0, "states_at_fermi_level_with_spin_orbit_per_eV_per_atom": 0.67, "dimensions_of_bonding": 3, "is_polar": false, "nearest_neighbours_Å": {"La–Pt": 2.81, "Sr–Pt": 3.05, "Sr–Ca": 4.15}, "neighbours": {"Sr": "2 Pt at 3.05 Å (180° apart), 4 Ca at 4.15 Å and 4 La at 4.15 Å", "Ca": "8 Sr at 4.15 Å and 4 La at 4.32 Å [cuboctahedron]", "La": "2 Pt at 2.81 Å (180° apart), 8 Sr at 4.15 Å and 4 Ca at 4.32 Å", "Pt": "2 La at 2.81 Å and 4 Sr at 3.05 Å"}, "lowest_mixture_of_other_formulas": [{"formula": "Ca4LaPt2", "space_group": "C2/c", "share_of_atoms": 0.35, "formation_energy_eV_per_atom": -0.759, "structure_is_from": "our own calculations"}, {"formula": "Sr6Pt", "space_group": "Pnma", "share_of_atoms": 0.25, "formation_energy_eV_per_atom": -0.349, "structure_is_from": "Alexandria"}, {"formula": "La7Pt3", "space_group": "P6_3mc", "share_of_atoms": 0.214, "formation_energy_eV_per_atom": -0.844, "structure_is_from": "the Materials Project"}, {"formula": "Sr", "share_of_atoms": 0.186}], "energy_above_that_mixture_meV_per_atom": 92}, "notes_on_the_results": {"notes": ["The formation energy is relative to fcc Sr (ferromagnetic in r²SCAN, unlike the real metal; the moments lower that metal by about 8 meV per Sr atom), fcc Ca, double hcp La and fcc Pt.", "No lower state came from starting with parallel or opposed spins."]}, "run_times": {"relaxation_and_ground_state": ["The learned potential PET-MAD, first guess at the structure, which DFT may not use (5 atoms): 10 s on 4 vCPUs (AMD EPYC).", "Our DFT code, r²SCAN single point, 10 runs: from 9 s (5 atoms, 144 k-points, spin-polarised, light settings) to 53 s (10 atoms, 72 k-points, spin-polarised, light settings) on 4 vCPUs, summing to 4.0 min.", "Our DFT code, r²SCAN relaxation, 2 runs (5 atoms): 11 s (180 k-points, 5 steps) and 14 s (384 k-points, 3 steps) on 4 vCPUs (AMD EPYC).", "Our DFT code, r²SCAN single point with band energies (5 atoms, 250 k-points, bands at 123 k-points): 11 s on 4 vCPUs (AMD EPYC).", "Our DFT code, r²SCAN single point with density of states (5 atoms, 5×5×5 k-mesh, 10×10×10 k-mesh for the density of states): 17 s on 4 vCPUs (Intel Xeon).", "Our DFT code, r²SCAN+SOC single point with density of states (5 atoms, 5×5×5 k-mesh, 10×10×10 k-mesh for the density of states): 11 s on 16 vCPUs (Intel Xeon).", "Together these used 23 vCPU-minutes."]}}